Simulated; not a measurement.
{"formula": "RbTlSe", "space_group": "P3m1", "property": "effective masses", "method": {"name": "r²SCAN+rVV10 without spin–orbit coupling or phonons, as the bare bands' conductivity masses, averaged over each edge's carriers at 300 K", "program": "The DFT code and BoltzTraP2 26.3.1", "known_error": "Without spin–orbit coupling, masses in compounds of Tl, Pb, Bi, Po or At can be far off, and in our tests on two lead chalcogenides were about four times the measured ones or more."}, "notes": ["A carrier's mass is the harmonic mean over directions.", "The distance to the next band is the least at one k-point, among the states within 0.1 eV of the edge.", "Spin–orbit coupling on its heavy atoms can change the masses markedly.", "Coordinates of k are in the reciprocal axes of the conventional cell.", "The remaining notes are on the crystal's structure and ground state.", "The gap in r²SCAN+rVV10 is typically 20 to 30% too narrow, by our tests.", "With spin–orbit coupling a gap in r²SCAN+rVV10 is usually too narrow, so it needn't be nearer the real one than the gap without."], "caution": "The crystal's structure or ground state is in some doubt; see the notes after the results.", "structure": {"cell": {"a": 4.494, "c": 6.201}, "sites": [["Rb", "1a", 0, 0, 0], ["Tl", "1b", "1/3", "2/3", 0.4363], ["Se", "1c", "2/3", "1/3", 0.6678]], "relaxed_in": "r²SCAN+rVV10", "starting_structure": "a calculated one, made by putting other elements into a structure from the Materials Project or the Crystallography Open Database and relaxing it with the learned potential PET-OMat"}, "values": {"electron_mass_mₑ": 0.38, "electron_masses_by_direction_mₑ": {"in the ab plane": 0.35, "along c": 0.45}, "electron_density_of_states_mass_mₑ": 0.37, "effective_density_of_conduction_states_at_300_K_per_cm3": 5.6e+18, "conduction_bottom_at": "A", "distance_to_the_next_conduction_band_eV": 2.62, "hole_mass_mₑ": 1.1, "hole_masses_by_direction_mₑ": {"in the ab plane": 1.3, "along c": 0.85}, "hole_density_of_states_mass_mₑ": 3.6, "effective_density_of_valence_states_at_300_K_per_cm3": 1.7e+20, "valence_top_at": "near k = (0.07, 0.07, 0.5)", "distance_to_the_next_valence_band_eV": 0.6}, "ground_state": {"method": "r²SCAN+rVV10", "program": "dft", "energy_above_hull_meV_per_atom": 42, "magnetic_order": "none"}, "notes_on_the_results": {"notes": ["The remaining notes are on the crystal's structure and ground state.", "The crystal's strongest bonds, judged by their lengths, formed layers before its relaxation, and now form a three-dimensional network.", "The crystal lies 42 meV per atom above another structure of this formula, one built by analogy in space group Pnma."]}, "run_times": {"this_property": ["r²SCAN+rVV10 single point with band energies, 7 runs (3 atoms, 100 k-points): from 5 s (bands at 1 k-point) to 13 s (bands at 320 k-points) on 4 vCPUs (Intel Xeon), summing to 69 s.", "BoltzTraP2, band interpolation and Boltzmann transport (3 atoms, 2 bands, 505 irreducible k-points): 26 s on 4 vCPUs (Intel Xeon).", "Together these used 6.3 vCPU-minutes."]}}